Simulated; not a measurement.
{"property": "XPS core-level shifts at a defect", "host": "bixbyite Y₂O₃", "formula": "Y2O3", "space_group": "Ia-3", "defect": "Al on a site of Y next to Ca on a site of Y", "symbol": "Al_Y–Ca_Y(-1)", "charge": -1, "series": ["Core-level shifts of Al in bixbyite Y₂O₃", "Core-level shifts of Ca in bixbyite Y₂O₃", "Core-level shifts of the host's atoms around a guest on a site of Y next to Ca on a site of Y in bixbyite Y₂O₃"], "method": "Every value is calculated by DFT, and not measured, in the plane-wave PAW program VASP 6.6.1. The cell has 160 sites, on a lattice from r²SCAN in our DFT code, with one mean-value k-point, a cutoff of 410 eV and the PAW files Al_GW, Ca_sv, O and Y_sv. The start is the lowest state of this charge in an earlier search of many sites, shapes and spins, in r²SCAN and HSE06. Its relaxation is in the meta-GGA r²SCAN, as a closed shell. That state's bonds, charges and core levels are used to choose at most three atoms, within 5.5 Å of the defect. On that structure, r²SCAN, the screened hybrid HSE06 and the GGA PBEsol give each one's binding energy as the difference of two total energies (ΔSCF), without and with a whole core hole. Its electron leaves the cell, the valence electrons relax, and the atoms and the other core electrons are held. The hole has no spin, and there is no spin–orbit coupling. Such an energy holds a constant of the PAW file, so only its shift is given, from a reference in the same supercell. Our own code aligns each cell with the perfect one by its far atoms' core levels, and takes out the potential of a charged defect's images, as Kumagai and Oba's point charges (Phys. Rev. B 89, 195205) in the crystal's calculated static permittivity. Bader charges are from critic2, with the smooth valence density summed in the whole density's basins, so they can differ from all-electron ones. The warm-ups start from neutral atoms' density, which in a charged cell draws a harmless warning from VASP's mixer (BRMIX).", "definitions": "A positive shift is to a higher binding energy. It's that between two peaks of one sample, with one Fermi level, in the limit of few defects. A defect that moves the Fermi level also moves all the peaks together, which isn't counted. A charged defect's own potential is counted, with no screening by free carriers or by a nearby defect of the other sign. The initial-state part is from the Kohn–Sham core level in the ground state, and the screening part is the rest, which is negative where the electrons screen the hole better than at the reference. The final state is the one that an SCF with a closed shell reached, and there are no satellites, widths or intensities. Few atoms lie beside a dilute defect, so a shift doesn't show that its peak could be seen. A small v is a vacancy.", "lab_check": "This method missed its lab check, whose mark was a mean miss of 25%. On 36 shifts of a host's atom with one or two known bonds changed, r²SCAN's mean miss was 0.63 eV, or 56% of the measured shifts' mean size (59% in HSE06 and 52% in PBEsol). Of the 34 that were measured at 0.3 eV or more, it gave 33 the right sign and 1 almost no shift, but it gave the smaller shift of Si–H in silicon the wrong sign. All are lines of O, C, Si, Ge or As, so no metal's line was checked, and none was measured at a lone defect in a bulk crystal. They are of the same bond at a surface, at an interface or in a film, where its strain, screening and charge differ. Our shift was too large in 13 of the 14 where our defect was charged (mostly O–H), and too small in 15 of the 22 where it was neutral. On 6 shifts between two forms of a guest, mostly in heavily doped or implanted samples, r²SCAN's mean miss was 2.55 eV (89%), with every sign right. Most of that miss is from two shifts in SiO₂ between forms of opposite charge, which it made about 2.5 times too large.", "known_error": "In our tests in r²SCAN, a cell about twice as large moved 35 shifts at 16 charged defects by a mean 0.02 eV (1.5% of their mean size) and at most 0.08, and 12 shifts at 6 neutral ones by a mean 0.04 eV (6%) and at most 0.15, at a deep defect in silicon. A cutoff of 600 eV with harder PAW files for the light elements moved 20 shifts by a mean 0.01 eV (0.7%). Like atoms' core levels in the perfect cells differ by up to 0.04 eV, and mostly by under 0.01, so a shift of under 0.1 eV means little. Searching 61 defects again, with three times the random moves, found a lower state at 7 of their 183 stable charges (4%).", "notes": ["In our tests on a few gas molecules, the frozen core of this PAW file for Al put two Al 2p shifts a mean 0.15 eV (12%) off all-electron ΔSCF's in PySCF."], "lines": [{"line": "Al 2p", "atom": "Al1", "which": "the defect's own Al", "neighbours_in_r²SCAN": "4 O at 1.85 to 1.88 Å", "Bader_charge_in_r²SCAN_e": 2.48, "against": "the line of Al_Y(0) in the same crystal", "shift_eV": {"r²SCAN": -0.39, "HSE06": -0.4, "PBEsol": -0.37}, "agreement_between_methods": "The three methods agree on the sign. They span 0.03 eV, or 8% of their mean size.", "parts_in_r²SCAN_eV": {"initial_state": -0.41, "screening": 0.02}, "alignment_and_images_included_in_r²SCAN_eV": -0.24, "reference_sites_in_r²SCAN": [{"neighbours": "4 O at 1.85 to 1.89 Å", "Bader_charge_e": 2.48}]}, {"line": "Ca 2p", "atom": "Ca2", "which": "the defect's own Ca", "neighbours_in_r²SCAN": "6 O at 2.28 to 2.57 Å", "Bader_charge_in_r²SCAN_e": 1.57, "against": "the line of Ca_Y(-1) in the same crystal", "shift_eV": {"r²SCAN": 0.23, "HSE06": 0.25, "PBEsol": 0.2}, "agreement_between_methods": "The three methods agree on the sign. They span 0.05 eV, or 22% of their mean size.", "parts_in_r²SCAN_eV": {"initial_state": 0.27, "screening": -0.04}, "alignment_and_images_included_in_r²SCAN_eV": -0.01, "reference_sites_in_r²SCAN": [{"neighbours": "6 O at 2.37 Å", "Bader_charge_e": 1.57}]}, {"line": "O 1s", "atom": "O3", "which": "the O whose bonds the defect changes most, or one of several such, which is on or near a site of its own, 1.8 Å from the nearest part of the defect", "neighbours_in_r²SCAN": "1 Al at 1.85 Å, 2 Y at 2.38 to 2.40 Å and 1 Ca at 2.57 Å", "Bader_charge_in_r²SCAN_e": -1.58, "against": "the line of O in the perfect crystal", "shift_eV": {"r²SCAN": -0.28, "HSE06": -0.31, "PBEsol": -0.31}, "agreement_between_methods": "The three methods agree on the sign. They span 0.03 eV, or 10% of their mean size.", "parts_in_r²SCAN_eV": {"initial_state": -0.43, "screening": 0.15}, "alignment_and_images_included_in_r²SCAN_eV": -0.26, "reference_sites_in_r²SCAN": [{"neighbours": "4 Y at 2.25 to 2.33 Å", "Bader_charge_e": -1.47}]}], "structure_in_r²SCAN": {"shape": "One Al lies on a 6-fold site of Y, with 4 O at 1.85 to 1.88 Å. One Ca lies on a 6-fold site of Y, with 6 O at 2.28 to 2.57 Å. Those two atoms are 3.95 Å apart. The site of Y that holds Al is of kind 2 of 2, which has 6 O at 2.25 to 2.33 Å in the perfect crystal. The site of Y that holds Ca is of kind 2 of 2, which has 6 O at 2.25 to 2.33 Å in the perfect crystal.", "largest_force_eV_per_Å": 0.02, "triplet_above_the_closed_shell_at_this_structure_and_k_point_eV": 4.73, "nearest_and_most_shifted_atoms": {"columns": "atom, x, y and z (Å from the defect's middle), Bader charge (e), and initial-state shift (eV; Al 2p, Ca 2p, O 1s and Y 3d) from its own site in the perfect crystal, or for one of the defect's own atoms from its reference", "rows": ["Al1 -0.051 -1.477 -1.307 +2.48 -0.41", "Ca2 0.051 1.477 1.307 +1.57 +0.27", "O3 -0.965 -0.405 -0.116 -1.58 -0.43", "O4 1.136 -0.510 -2.342 -1.56 -0.06", "O5 1.140 -2.434 -0.266 -1.56 -0.06", "O6 -0.904 -2.608 -2.550 -1.58 -0.07", "O7 1.211 -0.113 2.448 -1.46 -0.49", "O8 1.717 2.409 -0.064 -1.46 -0.54", "O9 -1.259 2.771 -0.187 -1.47 -0.45", "O10 -1.626 2.386 2.768 -1.47 -0.54", "O11 1.341 2.839 2.899 -1.46 -0.47", "O12 -1.740 -3.209 0.194 -1.43 -0.72", "O13 -1.743 0.263 -2.803 -1.43 -0.72", "Y14 0.380 3.823 -1.277 +2.19 -0.26", "Y15 -2.561 1.149 -1.013 +2.19 -0.34", "Y16 2.664 3.835 1.364 +2.21 -0.36"]}, "references": {"Al_Y(0)": "One Al lies on a 6-fold site of Y, with 4 O at 1.85 to 1.89 Å. The site of Y that holds Al is of kind 2 of 2, which has 6 O at 2.25 to 2.33 Å in the perfect crystal.", "Ca_Y(-1)": "One Ca lies on a 6-fold site of Y, with 6 O at 2.37 Å. The site of Y that holds Ca is of kind 1 of 2, which has 6 O at 2.28 Å in the perfect crystal."}, "primitive_cell_Å": ["5.3045 5.3045 5.3045", "5.3045 -5.3045 -5.3045", "-5.3045 5.3045 -5.3045"], "supercell_matrix": [[-1, 1, 0], [0, -1, 1], [1, 2, 1]], "nearest_image_Å": 15}, "run_times": ["r²SCAN relaxation in VASP, with core levels and a triplet's single point, 3 runs (160 atoms): 1,263 to 1,626 s each on 16 vCPUs (AMD EPYC, Intel Xeon).", "r²SCAN relaxation of the perfect cell in VASP, with core levels and Bader charges (160 atoms): 566 s on 16 vCPUs (AMD EPYC).", "r²SCAN single point in VASP, and its Bader charges in critic2, 4 runs (160 atoms): 398 to 779 s each on 16 vCPUs (AMD EPYC).", "r²SCAN single points without a core hole and with each, in VASP, from a semilocal warm-up, 4 runs (160 atoms): 532 to 1,963 s each on 16 vCPUs (AMD EPYC).", "HSE06 single point without a core hole, in VASP, from a semilocal warm-up, 4 runs (160 atoms): 3,050 to 4,765 s each on 16 vCPUs (AMD EPYC).", "HSE06 single point with a core hole, in VASP, from a semilocal warm-up, 6 runs (160 atoms): 2,608 to 4,084 s each on 16 vCPUs (AMD EPYC, Intel Xeon).", "PBEsol single points without a core hole and with each, in VASP, from a semilocal warm-up, 4 runs (160 atoms): 437 to 1,016 s each on 16 vCPUs (AMD EPYC, Intel Xeon).", "PBEsol single point without a core hole, in VASP, from a semilocal warm-up (160 atoms): 256 s on 16 vCPUs (AMD EPYC)."]}